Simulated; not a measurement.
{"formula": "Zn2Si2As3P", "space_group": "C2", "property": "point defect", "of": {"defect": "Zn vacancy"}, "method": {"name": "DD-RSH-CAM supercell at one k-point, with the atoms held where r²SCAN left them after a search in PBEsol, and corrected for its size", "program": "VASP 6.6.1, with our DFT code for the band gap and the permittivities, and pydefect 0.10.1 for the correction", "known_error": "This sort of defect wasn't checked systematically, but donors' levels deeper than 0.1 eV were 0.4 eV from measured ones on average, and anion vacancies' 0.2 eV."}, "notes": ["Charges from +2 to −2 were calculated, in a supercell of 48 atoms whose images lie 10.3 Å apart. There, at one mean-value k-point, away from Γ, VASP relaxed 31 defect structures with PBEsol, and then, with r²SCAN, the best at each charge that the defect held. A relaxation stops, often at its first step in the second functional, once it is predicted to gain under 4 meV more in the first or 8 meV in the second, and that gain is counted. One that runs out of steps may have up to 50 meV left. The size correction (after Kumagai and Oba) uses a static permittivity of 12.2 to 12.3 by axis.", "VASP then ran DD-RSH-CAM on four of the defect's structures and on the perfect cell, with the atoms held. Those are the states that were stable in r²SCAN or might become so, and the hybrid hasn't tested any other charge. The valence-band top is the perfect cell's highest level, moved by r²SCAN's step from its k-point to the true top, and the gap of 1.8 eV is DD-RSH-CAM's by our DFT code. DD-RSH-CAM's share of exact exchange falls from 100% at short range to 9% at long range, which is the inverse of the crystal's electronic permittivity, and is half way between at 0.4 Å.", "At a charge of 0 or above, the vacancy's holes can bond the anions around it in many ways. So further starting structures brought those anions together, or moved one towards the empty site. The most promising new structures, if any, were also relaxed in r²SCAN, and count where it finds them clearly lower. A still lower one isn't ruled out.", "The remaining notes are on the crystal's structure and ground state.", "The gap in r²SCAN is typically 20 to 30% too narrow, by our tests."], "caution": "Some of these results are doubtful; see the notes after them.", "values": {"host_band_gap_eV": 1.8, "stable_charges": [0, -1, -2], "further_charges_may_be_stable": true, "transition_levels": [{"charges": "0/-1", "above_valence_band_eV": null, "below_conduction_band_eV": null}, {"charges": "-1/-2", "above_valence_band_eV": null, "below_conduction_band_eV": null}]}, "structure": {"cell": {"a": 12.112, "b": 5.557, "c": 5.537, "beta": 116.85}, "sites": [["Zn", "4c", 0.1212, 0, 0.8621], ["Si", "4c", 0.1232, 0.514, 0.3786], ["As", "2a", 0, 0.2726, 0], ["As", "4c", 0.2499, 0.7599, 0.2611], ["P", "2b", 0, 0.74, 0.5]], "relaxed_in": "r²SCAN", "starting_structure": "a calculated one from the Materials Project"}, "ground_state": {"method": "r²SCAN", "program": "our DFT code", "energy_above_hull_meV_per_atom": 4, "magnetic_order": "none"}, "notes_on_the_results": {"notes": ["A carrier is widely spread in the hybrid. In so small a cell its exchange with itself and the size correction then make its level too deep, so that isn't settled. In our tests such acceptors came out 0.15 to 0.35 eV deeper than measured.", "As the Fermi level rises through the gap, the defect's charge goes from 0 to −1, then −2. (0/−1) isn't settled, and came out 0.27 eV above the valence-band top and 1.53 eV below the conduction-band bottom. (−1/−2) isn't settled, and came out 0.63 eV above the valence-band top and 1.17 eV below the conduction-band bottom. No positive state was found to be stable in the gap (though the crossing (+2/0) lies only 0.08 eV inside the valence band).", "Counting from the valence-band top, the study from r²SCAN's energies, in HSE06's gap of 1.8 eV, has (0/−1) at 0.12 eV; (−1/−2) at 0.43 eV. That puts (0/−1) 1.67 eV and (−1/−2) 1.36 eV below HSE06's conduction-band bottom.", "At a charge of −2, its nearest P (at first 2.37 Å away) moves about 0.1 Å inwards, and its 3 nearest As (at first 2.45 Å away) move about 0.2 Å inwards. At a charge of −1, with one unpaired electron and 44% of the atoms' spin on two As, its nearest P (at first 2.37 Å away) moves about 0.15 Å inwards, and its 3 nearest As (at first 2.45 Å away) move about 0.2 Å inwards. At a charge of 0, its nearest P (at first 2.37 Å away) moves about 0.1 Å inwards, and its 3 nearest As (at first 2.45 Å away) move about 0.2 Å inwards.", "At a charge of 0 and −1 a carrier has a wide orbital, which in so small a cell gains up to 0.18 eV too much by exchange with itself, so it may be bound that much less.", "The study in r²SCAN has these doubts, which the hybrid hasn't tested. With the Fermi level at the valence-band top, Si on Zn's site and a distant vacancy of Si together cost 1.0 eV less, so there this vacancy may turn into such a pair.", "In r²SCAN another spin lay about as low at a charge of 0. The hybrid wasn't run with that spin, so such a charge may be more stable than it seems here."]}, "run_times": {"this_property": ["Our DFT code, r²SCAN DFPT permittivity and Born charges with their ground state (8 atoms, 128 k-points, 9×9×9 k-mesh for the density and further k-points of its own for the field's response): 89 s on 16 vCPUs (AMD EPYC).", "Our DFT code, RPA@r²SCAN dielectric matrix at one q-point with its ground state (8 atoms, 4 k-points, 694 empty bands, 150 eV screening cutoff): 12 s on 16 vCPUs (AMD EPYC).", "Our DFT code, DD-RSH-CAM single point (8 atoms, 5×5×5 k-mesh): 1.8 min on 16 vCPUs (AMD EPYC).", "Our DFT code, DD-RSH-CAM's screened stand-in single point with band energies (8 atoms, 5×5×5 k-mesh, bands at 3 k-points): 2.4 min on 16 vCPUs (AMD EPYC).", "Our DFT code, r²SCAN single point (8 atoms, 60 k-points): 9 s on 4 vCPUs (AMD EPYC).", "Our DFT code, HSE06 single point with band energies (8 atoms, 5×5×5 k-mesh, bands at 3 k-points): 1.8 min on 16 vCPUs (AMD EPYC).", "Our DFT code, r²SCAN single point with band energies (8 atoms, 135 k-points, bands at 4 k-points): 13 s on 4 vCPUs (AMD EPYC).", "Our DFT code, r²SCAN DFPT Γ-point phonons, permittivity and Born charges with their ground state (8 atoms, 128 k-points, 9×9×9 k-mesh for the density and further k-points of its own for the field's response): 88 s on 16 vCPUs (AMD EPYC).", "pydefect, finite-size charge corrections, 24 runs: 1 to 3 s each on 4 vCPUs, summing to 62 s.", "Its runs, timed or not, include those on the perfect crystal, and the semilocal search for the defect's structures."]}}